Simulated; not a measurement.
{"conductor": "Mo (bcc)", "boundary": "Σ11 (113)[1-10] symmetric tilt boundary", "disorientation_deg": 50.5, "guest": "Ru", "series": ["The resistance that guests add to the Σ11 (113)[1-10] symmetric tilt boundary of Mo (bcc)", "The resistance that Ru adds to conductors' grain boundaries"], "method": "Landauer transmission at zero bias between two semi-infinite perfect crystals, from plane-wave PAW DFT in our DFT code, in r²SCAN, PBEsol and LAK (the meta-GGA of Lebeda, Aschebrock and Kümmel), all on one structure. The junction's potential comes from a slab of 104 atoms, with about 15 Å or more of each crystal, k-points that span 38 Å or more, a Gaussian smearing of 0.1 eV and no search for lower electronic states. Each crystal's potential comes from a bulk run of its own. The plane waves fade out smoothly around 450 eV in r²SCAN, 360 eV in PBEsol and 570 eV in LAK. The conductance per area, G, is averaged over the electrons' energies at 300 K, with the atoms at rest, and is summed over 828 inequivalent k-points in r²SCAN, which the program refined. With G₁ and G₂ the perfect crystals' ballistic conductances, the specific resistance is 1/G − (1/G₁ + 1/G₂)/2, a formula that takes the arriving electrons' directions to be randomised. 1 fΩ m² is 10⁻¹⁵ Ω m². Those sizes and methods are of the cell with 3.04 guests per nm². The clean boundary has the same cutoffs, in its own repeat.", "structure_found_by": "The clean boundary is flat, ordered and at 0 K. 5,109 trials on interatomic potentials, ranked by the learned potential PET-MAD, proposed its forms. r²SCAN relaxed the best in a periodic bicrystal, whose boundaries are about 14 Å apart, and this is the lowest that ended soundly, or the simplest that ties with it. It was then set between two perfect crystals at r²SCAN's lattice, which were held at the offset of that bicrystal's grains, and r²SCAN relaxed the 19 Å between them again, in a slab with about 7 Å or more of each. At 1.01 guests per nm², a learned potential proposed the guest's sites, r²SCAN relaxed 7 of them, and the lowest sound one was taken. Each denser cell starts from that site in a smaller repeat, with no new search, so it needn't be the lowest form at its coverage, and whether it would form wasn't calculated. Every cell was relaxed as a bicrystal with guests at one of its two boundaries, whose grains could part and slide, and then between perfect crystals as the clean one was. The guests are an ordered array, and not a random one. The dilute guest had no moment over 0.1 μB, so no cell has spin.", "tests": "On 15 ordered grain boundaries in 11 conductors, 25 Å of each crystal in the slab changed the resistance by at most 0.5%. Relaxing a region about 10 Å thicker around each of those boundaries changed its resistance by at most 2%. As a second code, SIESTA with TBtrans repeated 200 of our smaller ordered boundaries in PBEsol, on the same structures and by the same formula. Of those, 95 had a guest, and 183 were drawn at random. It gave no result on 2 more. Our DFT code's whole resistance differed from SIESTA's by a median 1.3%, and by at most 20%. In seven null tests, in which the guest was the host's own atom in a shaken supercell, the resistance came within 1.5% of the clean boundary's, and our margin for a real change is twice that. Without the refined run, what the guests add in the main method moved by a median 0.2% of the clean boundary's resistance, and by at most 3%, in 51 cells of 19 cases. A null test at copper's coherent twin was then 3.6% off, so without that run the margin is 7% at a boundary that reflects under a tenth.", "lab_check": "We found no usable measurement of what a known amount of an impurity adds to a boundary's resistance. On elemental metals' clean boundaries this method missed its lab check, as in earlier studies, since real polycrystals resisted up to several times as much.", "the_dilute_site": {"about": "In r²SCAN, PBEsol and RPBE, on r²SCAN's structures, scaled to each method's lattice, at a fixed length and at 0 K. A negative energy favours the boundary over the guest's lowest site in the bulk. In 20 tests, twice the area moved such an energy by about 0.04 eV on average (3 to 6% of the mean size), and by 0.2 eV at most. The lab check above isn't of these energies.", "sort": "in place of Mo", "distance_from_the_boundary's_plane_A": 0.14, "segregation_energy_eV": {"r²SCAN": -1.11, "PBEsol": -1.01, "RPBE": -1.0}}, "by_coverage": [{"guests_per_nm2": 1.01, "guests'_spacing_along_their_rows_and_between_those_A": [10.0, 9.9], "doubts": ["Some of these results are doubtful; see the notes after them."], "results": {"r²SCAN": {"specific_resistance_fOhm_m2": 0.886, "conductance_per_fOhm_m2": 0.586, "perfect_crystal's_ballistic_conductance_per_fOhm_m2": 1.22, "percent_of_channels_reflected": 51.9, "program's_estimate_of_the_k_sum's_error_in_the_conductance_percent": 1.0}, "PBEsol": {"specific_resistance_fOhm_m2": 0.842, "conductance_per_fOhm_m2": 0.6116, "perfect_crystal's_ballistic_conductance_per_fOhm_m2": 1.26, "percent_of_channels_reflected": 51.5, "program's_estimate_of_the_k_sum's_error_in_the_conductance_percent": 1.0}, "LAK": {"specific_resistance_fOhm_m2": 0.941, "conductance_per_fOhm_m2": 0.5581, "perfect_crystal's_ballistic_conductance_per_fOhm_m2": 1.18, "percent_of_channels_reflected": 52.5, "program's_estimate_of_the_k_sum's_error_in_the_conductance_percent": 0.9}}, "clean_boundary's_specific_resistance_fOhm_m2": {"r²SCAN": 0.858, "PBEsol": 0.817, "LAK": 0.91}, "added_resistance_fOhm_m2": {"r²SCAN": 0.029, "PBEsol": 0.025, "LAK": 0.031}, "added_as_percent_of_the_clean": {"r²SCAN": 3, "PBEsol": 3, "LAK": 3}, "agreement": "All 3 methods with a value have it raise the resistance, by 3%.", "in_r²SCAN": {"guest's_neighbours_within_1.25_times_its_shortest_bonds_A": {"Mo": [2.45, 2.52, 2.66, 2.66, 2.66, 2.66, 2.71, 2.91, 2.92, 3.0, 3.0]}, "widening_over_the_clean_boundary_A": -0.02, "grains'_slide_from_the_start_A": 0.02, "largest_change_in_a_distance_under_3.5_A_from_the_start_A": 0.02, "guest's_Bader_charge_e": -1.0}, "notes_on_the_results": {"doubts": ["In r²SCAN and PBEsol and LAK this cell or the clean one lacks the second, refined self-consistent run, so their difference is less sure.", "In the transmission's longer slab r²SCAN leaves a force of 0.15 eV/Å on a relaxed atom."]}}, {"guests_per_nm2": 3.04, "guests'_spacing_along_their_rows_and_between_those_A": [4.5, 7.4], "doubts": ["Some of these results are doubtful; see the notes after them."], "results": {"r²SCAN": {"specific_resistance_fOhm_m2": 0.971, "conductance_per_fOhm_m2": 0.5588, "perfect_crystal's_ballistic_conductance_per_fOhm_m2": 1.22, "percent_of_channels_reflected": 54.2, "program's_estimate_of_the_k_sum's_error_in_the_conductance_percent": 0.9}, "PBEsol": {"specific_resistance_fOhm_m2": 0.911, "conductance_per_fOhm_m2": 0.5863, "perfect_crystal's_ballistic_conductance_per_fOhm_m2": 1.26, "percent_of_channels_reflected": 53.4, "program's_estimate_of_the_k_sum's_error_in_the_conductance_percent": 0.9}, "LAK": {"specific_resistance_fOhm_m2": 1.04, "conductance_per_fOhm_m2": 0.5276, "perfect_crystal's_ballistic_conductance_per_fOhm_m2": 1.18, "percent_of_channels_reflected": 55.1, "program's_estimate_of_the_k_sum's_error_in_the_conductance_percent": 0.8}}, "clean_boundary's_specific_resistance_fOhm_m2": {"r²SCAN": 0.858, "PBEsol": 0.817, "LAK": 0.91}, "added_resistance_fOhm_m2": {"r²SCAN": 0.113, "PBEsol": 0.094, "LAK": 0.135}, "added_as_percent_of_the_clean": {"r²SCAN": 13, "PBEsol": 12, "LAK": 15}, "agreement": "All 3 methods with a value have it raise the resistance, by 12% to 15%.", "in_r²SCAN": {"guest's_neighbours_within_1.25_times_its_shortest_bonds_A": {"Mo": [2.45, 2.54, 2.63, 2.64, 2.64, 2.64, 2.67, 2.9, 2.91, 3.05, 3.05]}, "widening_over_the_clean_boundary_A": -0.06, "grains'_slide_from_the_start_A": 0.09, "largest_change_in_a_distance_under_3.5_A_from_the_start_A": 0.08, "guest's_Bader_charge_e": -1.0}, "notes_on_the_results": {"doubts": ["In r²SCAN and PBEsol and LAK this cell or the clean one lacks the second, refined self-consistent run, so their difference is less sure.", "In the transmission's longer slab r²SCAN leaves a force of 0.15 eV/Å on a relaxed atom."]}}], "the_boundary": {"about": "In r²SCAN, for the clean boundary in the periodic bicrystal. A bond joins atoms within 3.8 Å. An atom is disturbed if its neighbours lie, as a root mean square, over a tenth of the shortest bond from their places in either grain.", "lattice_constants_A": [3.151, 3.151, 3.151], "energy_J_m2": 2.032, "excess_volume_A3_per_A2": 0.28, "repeat's_area_A2": 32.9, "the_boundary's_plane_is": "no mirror or glide plane", "disturbed_atoms_per_nm2": 27.3, "net_bonds_missing_per_nm2": 12.1, "shortest_distances_A": {"bicrystal": {"Mo–Mo": 2.47}, "bulk": {"Mo–Mo": 2.73}}}, "structure_at_3.04_guests_per_nm2": {"guest's_place_among_the_atoms_between_counted_from_0": 19, "repeat_in_the_plane_A": [[4.4559, 0.0, 0.0], [-2.2279, 7.3892, 0.0]], "lower_crystal": {"fills_the_heights_below_A": 3.886, "vectors_A": [[-4.4559, 0.0, 0.0], [-2.2279, -7.3892, 0.0], [0.0, -2.687, 0.475]], "atoms_A": [["Mo", 1.115, 3.743, 6.973]]}, "atoms_between_A": [["Mo", 1.115, 5.087, 4.116], ["Mo", 1.115, 2.394, 4.594], ["Mo", -1.113, 7.093, 5.074], ["Mo", -1.113, 4.407, 5.546], ["Mo", 3.343, 1.723, 6.012], ["Mo", 1.115, 6.42, 6.495], ["Mo", 1.115, 3.736, 6.978], ["Mo", 1.115, 1.047, 7.454], ["Mo", -1.113, 5.737, 7.934], ["Mo", 3.343, 3.071, 8.39], ["Mo", 3.343, 0.39, 8.859], ["Mo", 1.115, 5.061, 9.355], ["Mo", 1.115, 2.43, 9.82], ["Mo", -1.113, 7.064, 10.273], ["Mo", -1.113, 4.407, 10.882], ["Mo", 3.343, 1.761, 11.175], ["Mo", 1.115, 6.336, 11.633], ["Mo", 1.115, 3.75, 12.315], ["Mo", 1.115, 1.008, 12.469], ["Ru", 3.343, 0.293, 13.681], ["Mo", 3.343, 2.964, 13.751], ["Mo", -1.113, 5.643, 14.097], ["Mo", 1.115, 0.814, 14.995], ["Mo", 1.115, 3.565, 15.2], ["Mo", 1.115, 6.151, 15.71], ["Mo", 3.343, 1.564, 16.294], ["Mo", -1.113, 4.216, 16.613], ["Mo", -1.113, 6.874, 17.185], ["Mo", 1.115, 2.22, 17.659], ["Mo", 1.115, 4.867, 18.102], ["Mo", 3.343, 0.173, 18.577], ["Mo", 3.343, 2.871, 19.08], ["Mo", -1.113, 5.545, 19.527], ["Mo", 1.115, 0.851, 20.026], ["Mo", 1.115, 3.538, 20.482], ["Mo", 1.115, 6.222, 20.968], ["Mo", 3.343, 1.522, 21.438], ["Mo", -1.113, 4.214, 21.92], ["Mo", -1.113, 6.898, 22.39], ["Mo", 1.115, 2.205, 22.879]], "upper_crystal": {"fills_the_heights_above_A": 23.1, "vectors_A": [[4.4559, 0.0, 0.0], [2.2279, 7.3892, 0.0], [0.0, 2.687, 0.475]], "atoms_A": [["Mo", 1.115, 3.546, 20.487]]}}, "run_times": ["r²SCAN relaxation between two leads, in our DFT code (70 atoms): 14 s on one H200.", "r²SCAN relaxation of a bicrystal and its third vector, in our DFT code, 2 runs (168 atoms): 177 to 379 s each on 32 vCPUs (AMD EPYC).", "r²SCAN relaxation between two leads, in our DFT code, 2 runs (70 to 210 atoms): 126 to 1,019 s each on 32 vCPUs (AMD EPYC, Intel Xeon).", "r²SCAN transmission in our DFT code, 2 runs (104 to 312 atoms): 114 to 764 s each on one H100.", "PBEsol transmission in our DFT code, 3 runs (104 to 312 atoms): 93 to 665 s each on one H100.", "LAK transmission in our DFT code, 2 runs (104 to 312 atoms): 174 to 1,027 s each on one H100.", "r²SCAN transmission in our DFT code (104 atoms): 1,622 s on 32 vCPUs (Intel Xeon).", "LAK transmission in our DFT code (104 atoms): 2,989 s on 32 vCPUs (Intel Xeon).", "r²SCAN relaxation of a bicrystal and its third vector, in our DFT code, 2 runs (56 atoms): 43 to 449 s each on 16 vCPUs (AMD EPYC, Intel Xeon)."]}